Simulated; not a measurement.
{"formula": "C14H14BrNO5", "space_group": "P2_1", "property": "electric field gradients and quadrupole couplings", "method": {"name": "r²SCAN+rVV10", "program": "dft", "known_error": "In our tests on 74 crystals, 83 quadrupole couplings of various elements lay typically 10% from the measured ones, and within 25% four times in five, though small ones can be far off."}, "notes": ["The gradients are for atoms at rest. Vzz is the tensor's principal value of largest size. A coupling is the size of eQVzz/h, for the isotope's tabulated quadrupole moment Q (Stone, IAEA, INDC(NDS)-0833, 2021). A site's number counts its element's sites in the structure's order.", "Our tests had no ²H, and no ¹⁴N in a molecule. Where water or a CH₃, NH₃ or NH₄ group turns, a measured coupling is an average, and can be far smaller.", "The remaining notes are on the crystal's structure and ground state.", "In a crystal of molecules, the gap in r²SCAN+rVV10 was typically 35 to 45% narrower than by G₀W₀ in our tests."], "caution": "Some of these results are doubtful; see the notes after them.", "structure": {"cell": {"a": 9.293, "b": 6.436, "c": 11.969, "beta": 106.62}, "sites": [["C", "2a", 0.0706, 0, 0.2244], ["C", "2a", 0.0971, 0.1301, 0.3353], ["C", "2a", 0.097, 0.5075, 0.8486], ["C", "2a", 0.1186, 0.7805, 0.2721], ["C", "2a", 0.1143, 0.7897, 0.3988], ["C", "2a", 0.1465, 0.7278, 0.8883], ["C", "2a", 0.1734, 0.0702, 0.1517], ["C", "2a", 0.2005, 0.4083, 0.7868], ["C", "2a", 0.2252, 0.4961, 0.687], ["C", "2a", 0.2703, 0.2208, 0.8282], ["C", "2a", 0.3092, 0.3916, 0.6258], ["C", "2a", 0.334, 0.1169, 0.2142], ["C", "2a", 0.3575, 0.1163, 0.7694], ["C", "2a", 0.3727, 0.2018, 0.6675], ["H", "2a", 0.0128, 0.7232, 0.4124], ["H", "2a", 0.045, 0.6608, 0.2223], ["H", "2a", 0.0648, 0.8079, 0.9221], ["H", "2a", 0.1016, 0.4171, 0.9269], ["H", "2a", 0.1746, 0.8208, 0.8218], ["H", "2a", 0.1761, 0.6449, 0.6539], ["H", "2a", 0.213, 0.7195, 0.4587], ["H", "2a", 0.2321, 0.7454, 0.2687], ["H", "2a", 0.2568, 0.1559, 0.9082], ["H", "2a", 0.322, 0.4547, 0.5455], ["H", "2a", 0.3459, 0.2862, 0.215], ["H", "2a", 0.369, 0.0625, 0.3042], ["H", "2a", 0.4071, 0.0528, 0.1657], ["H", "2a", 0.4122, -0.0279, 0.8037], ["O", "2a", 0.0957, 0.3175, 0.3412], ["O", "2a", 0.1185, 0.0085, 0.4291], ["O", "2a", 0.1256, 0.0842, 0.0462], ["O", "2a", 0.2768, 0.6255, 0.0771], ["O", "2a", 0.3998, 0.8013, 0.9804], ["N", "2a", 0.286, 0.7171, 0.9898], ["Br", "2a", 0.4828, 0.0522, 0.582]], "relaxed_in": "r²SCAN+rVV10", "starting_structure": "a measured one from the Crystallography Open Database"}, "values": {"sites": {"C1": {"Vzz_1e21_V_per_m2": -0.54, "asymmetry": 0.28}, "C2": {"Vzz_1e21_V_per_m2": -3.44, "asymmetry": 0.93}, "C3": {"Vzz_1e21_V_per_m2": -1.38, "asymmetry": 0.59}, "C4": {"Vzz_1e21_V_per_m2": 1.6, "asymmetry": 0.72}, "C5": {"Vzz_1e21_V_per_m2": 5.0, "asymmetry": 0.22}, "C6": {"Vzz_1e21_V_per_m2": 4.07, "asymmetry": 0.35}, "C7": {"Vzz_1e21_V_per_m2": 5.38, "asymmetry": 0.14}, "C8": {"Vzz_1e21_V_per_m2": 2.38, "asymmetry": 0.51}, "C9": {"Vzz_1e21_V_per_m2": 2.63, "asymmetry": 0.12}, "C10": {"Vzz_1e21_V_per_m2": 3.11, "asymmetry": 0.06}, "C11": {"Vzz_1e21_V_per_m2": 2.49, "asymmetry": 0.2}, "C12": {"Vzz_1e21_V_per_m2": 0.8, "asymmetry": 0.3}, "C13": {"Vzz_1e21_V_per_m2": 2.8, "asymmetry": 0.22}, "C14": {"Vzz_1e21_V_per_m2": -3.59, "asymmetry": 0.72}, "H1": {"Vzz_1e21_V_per_m2": 2.67, "asymmetry": 0.06, "isotope": "2H", "quadrupole_coupling_size_MHz": 0.185, "highest_NQR_line_MHz": 0.141}, "H2": {"Vzz_1e21_V_per_m2": 2.79, "asymmetry": 0.02, "isotope": "2H", "quadrupole_coupling_size_MHz": 0.193, "highest_NQR_line_MHz": 0.145}, "H3": {"Vzz_1e21_V_per_m2": 2.68, "asymmetry": 0.08, "isotope": "2H", "quadrupole_coupling_size_MHz": 0.185, "highest_NQR_line_MHz": 0.143}, "H4": {"Vzz_1e21_V_per_m2": 2.59, "asymmetry": 0.02, "isotope": "2H", "quadrupole_coupling_size_MHz": 0.179, "highest_NQR_line_MHz": 0.135}, "H5": {"Vzz_1e21_V_per_m2": 2.74, "asymmetry": 0.06, "isotope": "2H", "quadrupole_coupling_size_MHz": 0.189, "highest_NQR_line_MHz": 0.145}, "H6": {"Vzz_1e21_V_per_m2": 2.83, "asymmetry": 0.08, "isotope": "2H", "quadrupole_coupling_size_MHz": 0.196, "highest_NQR_line_MHz": 0.15}, "H7": {"Vzz_1e21_V_per_m2": 2.79, "asymmetry": 0.06, "isotope": "2H", "quadrupole_coupling_size_MHz": 0.192, "highest_NQR_line_MHz": 0.147}, "H8": {"Vzz_1e21_V_per_m2": 2.71, "asymmetry": 0.04, "isotope": "2H", "quadrupole_coupling_size_MHz": 0.187, "highest_NQR_line_MHz": 0.143}, "H9": {"Vzz_1e21_V_per_m2": 2.76, "asymmetry": 0.06, "isotope": "2H", "quadrupole_coupling_size_MHz": 0.191, "highest_NQR_line_MHz": 0.146}, "H10": {"Vzz_1e21_V_per_m2": 2.94, "asymmetry": 0.09, "isotope": "2H", "quadrupole_coupling_size_MHz": 0.203, "highest_NQR_line_MHz": 0.157}, "H11": {"Vzz_1e21_V_per_m2": 2.73, "asymmetry": 0.03, "isotope": "2H", "quadrupole_coupling_size_MHz": 0.189, "highest_NQR_line_MHz": 0.143}, "H12": {"Vzz_1e21_V_per_m2": 2.79, "asymmetry": 0.05, "isotope": "2H", "quadrupole_coupling_size_MHz": 0.193, "highest_NQR_line_MHz": 0.147}, "H13": {"Vzz_1e21_V_per_m2": 2.75, "asymmetry": 0.04, "isotope": "2H", "quadrupole_coupling_size_MHz": 0.19, "highest_NQR_line_MHz": 0.144}, "H14": {"Vzz_1e21_V_per_m2": 2.87, "asymmetry": 0.06, "isotope": "2H", "quadrupole_coupling_size_MHz": 0.198, "highest_NQR_line_MHz": 0.151}, "O1": {"Vzz_1e21_V_per_m2": -14.7, "asymmetry": 0.0, "isotope": "17O", "quadrupole_coupling_size_MHz": 9.07, "highest_NQR_line_MHz": 2.72}, "O2": {"Vzz_1e21_V_per_m2": 14.6, "asymmetry": 0.38, "isotope": "17O", "quadrupole_coupling_size_MHz": 9.02, "highest_NQR_line_MHz": 2.63}, "O3": {"Vzz_1e21_V_per_m2": -17.5, "asymmetry": 0.31, "isotope": "17O", "quadrupole_coupling_size_MHz": 10.8, "highest_NQR_line_MHz": 3.2}, "O4": {"Vzz_1e21_V_per_m2": -22.3, "asymmetry": 0.6, "isotope": "17O", "quadrupole_coupling_size_MHz": 13.8, "highest_NQR_line_MHz": 3.91}, "O5": {"Vzz_1e21_V_per_m2": -23.3, "asymmetry": 0.51, "isotope": "17O", "quadrupole_coupling_size_MHz": 14.4, "highest_NQR_line_MHz": 4.12}, "N": {"Vzz_1e21_V_per_m2": -3.13, "asymmetry": 0.14, "isotope": "14N", "quadrupole_coupling_size_MHz": 1.55, "highest_NQR_line_MHz": 1.21}, "Br": {"Vzz_1e21_V_per_m2": 72.1, "asymmetry": 0.09, "Vzz_axis": "towards a neighbouring C", "isotope": "79Br", "quadrupole_coupling_size_MHz": 538, "highest_NQR_line_MHz": 269}}}, "ground_state": {"method": "r²SCAN+rVV10", "program": "dft", "energy_above_hull_meV_per_atom": 340, "magnetic_order": "none"}, "notes_on_the_results": {"notes": ["Among the atoms of Br, Vzz lies along 2 different directions.", "By Löwdin's projections, Br's p orbital along the axis of Vzz holds 1.22 electrons, and the two across it 1.94 each on average. These counts move charge from anions to cations, so they compare only between sites with like neighbours, and to about 0.03 electron. In our tests such counts followed large changes of a gradient, but not always those of about 10%.", "Where the asymmetry is near 1, Vzz's sign and axis say little.", "The remaining notes are on the crystal's structure and ground state.", "Its volume ends 8% smaller than in the measured structure from which it began. The calculation leaves out thermal and zero-point expansion."]}, "run_times": {"this_property": ["r²SCAN+rVV10 single point with electric field gradients (70 atoms, 60 k-points): 54 s on 16 vCPUs (Intel Xeon).", "r²SCAN+rVV10 single point (70 atoms, 60 k-points): 30 s on 16 vCPUs (AMD EPYC).", "Together these used 22 vCPU-minutes."]}}